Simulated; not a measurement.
{"formula": "Bi2Te3", "space_group": "R-3m", "property": "a calculation that gave no result", "of": "the electronic and static permittivities, Born charges and optical vibrations at Γ", "method": {"name": "the dielectric response, starting from the crystal as relaxed in B3LYP", "program": "our DFT code", "in_general": "Perturbation theory gives the electronic permittivity and Born charges, without dispersion corrections. Where it can't take the ground state's functional, the crystal is relaxed in another. Harmonic vibrations give the ions' part. Against measurements, r²SCAN's electronic permittivity was typically 5% off (HSE06's 2%), at worst 31% high or 66% low, and the top frequency 3%. Across 120 crystals, r²SCAN's static permittivity was typically 4% off below 20, and 21% above. Our DFT code gives the electrons' response and force constants. A repeat uses VASP. Our own scripts take slopes where VASP gives only forces or Berry phases, impose symmetry and sum rules, find the modes, and apply Gonze and Lee's formulas."}, "notes": ["Its times may leave out other runs that it had begun."], "structure": {"cell": {"a": 4.496, "c": 44.02}, "sites": [["Bi", "6c", 0, 0, 0.3809], ["Te", "3a", 0, 0, 0], ["Te", "6c", 0, 0, 0.2475]], "relaxed_in": "B3LYP", "starting_structure": "a measured one from the Crystallography Open Database"}, "notes_on_the_results": {"notes": ["It was stopped before it finished."]}, "run_times": {"this_calculation": ["Our DFT code, B3LYP DFPT Γ-point phonons with their ground state (5 atoms, 64 k-points): 28 min on 16 vCPUs (Intel Xeon).", "Our DFT code, r²SCAN DFPT Γ-point phonons with their ground state, 2 runs (5 atoms): 4.0 min (64 k-points) and 4.9 min (98 k-points) on 16 vCPUs (Intel Xeon).", "Our DFT code, B3LYP single point (5 atoms, 49 k-points): 72 s on 16 vCPUs (Intel Xeon).", "Our DFT code, B3LYP DFPT permittivity and Born charges with their ground state (5 atoms, 49 k-points): 12 min on 16 vCPUs (Intel Xeon).", "Our DFT code, B3LYP DFPT permittivity and Born charges with their ground state, unfinished (5 atoms, 128 k-points): 5.0 h on 16 vCPUs (AMD EPYC).", "Together these used 93 vCPU-hours."]}}